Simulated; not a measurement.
{"formula": "Sc2ZrIr3", "space_group": "P4/mmm", "property": "relaxed structure and formation energy", "method": {"name": "r²SCAN", "program": "our DFT code", "known_error": "On alloys and other crystals with few anions or none in our tests, it missed measured formation enthalpies by 0.05 eV per atom and volumes by 1.5% on average. Its competing phases and elements may have used any of our builds. Put on one zero, their energies agreed within 0.13 meV per atom in nine of ten, but about one magnetic run in fifty ended in another state."}, "notes": ["A learned potential took the relaxation's first steps, and DFT finished it. No distortion of lower symmetry was looked for, except any that an order of spins or orbitals brings, so the crystal may be unstable against one.", "The values with spin–orbit coupling rest on a further run, with no atom moved. All the others leave it out. In our tests on six compounds, our DFT code and VASP differed by 0.01 eV per atom on average in the coupling's effect on the formation energy.", "The hull is built from a list of measured and predicted phases of these elements, in the same method. Most of those were relaxed by a learned potential and then loosely by DFT, which in a few left the potential's cell as it was.", "In our tests the cohesive energies of 22 transition metals missed by 0.4 eV per atom on average, and a compound carries its elements' errors in proportion.", "The states at the Fermi level are averaged over about 0.1 eV.", "A label such as Ir1 counts that element's sites, in the structure's order.", "The formation energy is relative to hcp Sc (ferromagnetic in r²SCAN, unlike the real metal; the moments lower that metal by about 40 meV per Sc atom), ω-Zr (lower in r²SCAN than its usual form) and fcc Ir.", "Our list of phases has no other structure of this formula, so none was compared."], "structure": {"cell": {"a": 3.152, "c": 10.273}, "sites": [["Sc", "2g", 0, 0, 0.3385], ["Zr", "1a", 0, 0, 0], ["Ir", "1d", 0.5, 0.5, 0.5], ["Ir", "2h", 0.5, 0.5, 0.1697]], "relaxed_in": "r²SCAN", "before_relaxation": {"source": "a calculated one from the Alexandria database", "space_group": "P4/mmm", "cell": {"a": 3.153, "c": 10.397}, "sites": [["Sc", "2g", 0, 0, 0.3383], ["Zr", "1a", 0, 0, 0], ["Ir", "1d", 0.5, 0.5, 0.5], ["Ir", "2h", 0.5, 0.5, 0.1717]]}}, "values": {"formation_energy_eV_per_atom": -1.04, "energy_above_hull_meV_per_atom": 32, "cohesive_energy_eV_per_atom": 6.89, "band_gap_eV": 0.0, "states_at_fermi_level_per_eV_per_atom": 0.39, "unenhanced_sommerfeld_coefficient_mJ_per_K2_per_mol_of_atoms": 0.93, "density_g_per_cm3": 12.33, "volume_Å3_per_atom": 17.01, "magnetic_order": "none", "formation_energy_with_spin_orbit_eV_per_atom": -1.022, "band_gap_with_spin_orbit_eV": 0.0, "states_at_fermi_level_with_spin_orbit_per_eV_per_atom": 0.39, "dimensions_of_bonding": 3, "is_polar": false, "nearest_neighbours_Å": {"Sc–Ir": 2.78, "Zr–Ir": 2.83}, "neighbours": {"Sc": "8 Ir (4 at 2.78 and 4 at 2.82 Å), 5 Sc (4 at 3.15 and 1 at 3.32 Å) and 1 Zr at 3.48 Å", "Zr": "8 Ir at 2.83 Å, 4 Zr at 3.15 Å and 2 Sc at 3.48 Å", "Ir1": "8 Sc at 2.78 Å and 4 Ir at 3.15 Å", "Ir2": "4 Sc at 2.82 Å, 4 Zr at 2.83 Å and 4 Ir at 3.15 Å"}, "lowest_mixture_of_other_formulas": [{"formula": "ScIr", "space_group": "Pm-3m", "share_of_atoms": 0.667, "formation_energy_eV_per_atom": -1.122, "structure_is_from": "the Materials Project"}, {"formula": "ZrIr", "space_group": "Cmcm", "share_of_atoms": 0.333, "formation_energy_eV_per_atom": -0.972, "structure_is_from": "the Materials Project"}], "energy_above_that_mixture_meV_per_atom": 32}, "notes_on_the_results": {"notes": ["No lower state came from starting with parallel or opposed spins."]}, "run_times": {"relaxation_and_ground_state": ["The learned potential PET-MAD, first guess at the structure, which DFT may not use (6 atoms): 13 s on 4 vCPUs (AMD EPYC).", "Our DFT code, r²SCAN single point, 12 runs: from 7 s (6 atoms, 384 k-points, light settings) to 34 s (12 atoms, 200 k-points, spin-polarised, light settings) on 4 vCPUs (AMD EPYC), summing to 3.0 min.", "Our DFT code, r²SCAN relaxation (6 atoms, 392 k-points, 7 steps): 19 s on 4 vCPUs (AMD EPYC).", "Our DFT code, r²SCAN relaxation (6 atoms, 864 k-points, 5 steps): 11 s on 16 vCPUs (AMD EPYC).", "Our DFT code, r²SCAN single point with band energies (6 atoms, 486 k-points, bands at 207 k-points): 17 s on 4 vCPUs (AMD EPYC).", "Our DFT code, r²SCAN single point with density of states (6 atoms, 243 k-points, 1,944-point k-mesh for the density of states): 12 s on 4 vCPUs (AMD EPYC).", "Our DFT code, r²SCAN+SOC single point with density of states (6 atoms, 243 k-points, 1,944-point k-mesh for the density of states): 15 s on 16 vCPUs (AMD EPYC).", "Together these used 23 vCPU-minutes."]}}